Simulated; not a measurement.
{"formula": "Ca2Pt6As", "space_group": "C2/m", "property": "orbital make-up of the electronic states", "method": {"name": "r²SCAN, with Löwdin's projections of the states", "program": "our DFT code", "known_error": "In our tests on 61 crystals, our DFT code and VASP agreed within 0.05 eV on a centre and 1 point on a share nine times in ten, but another choice of orbitals often changes a share by 10 to 60% of itself, and typically moves a centre by 0.1 eV, or by 0.3 for an early metal's d and 0.7 for a metal's p."}, "notes": ["Our DFT code projects the states on free atoms' orbitals, made orthogonal by Löwdin's method, and our own script averages over energy, so counts and shares are approximate.", "A shell's centre is the mean energy of the middle 80% of its filled states, over all its element's atoms, and its marks are the means around their 10% and 90% points. Its count includes its share of the bonds, so a formally empty shell has one too.", "Energies are from the Fermi level, and states are counted down to −12 eV, or −17 for As 4s and As 4p. A shell may have gaps between its marks, so its centre is a mean and needn't be a level. Weight in a distant band can pull a mark far out, and the centre too.", "Densities of states are of both spins, and are converged to about 5%, except beside narrow peaks and in dips. Those at the Fermi level are averaged over about 0.1 eV, so beside a steep edge they take in its tail.", "The rest of the states lies in shells that aren't named, such as most elements' outer s, or in no orbital, as between the atoms. Most metals' empty p shells aren't projected on, so their neighbours' counts and shares take in part of that weight.", "The empty d shell of Ca is projected on for the shares, and not for the counts.", "The d shell of Ca is wide enough to take in part of the neighbours' states, so its weight at the Fermi level can be too high.", "These states are calculated without spin–orbit coupling, which would split Pt 5d."], "values": {"filled_shells": {"Pt 5d": {"electrons_per_atom": 9.1, "centre_eV": -3.23, "lower_mark_eV": -5.4, "upper_mark_eV": -1.2}, "As 4s": {"electrons_per_atom": 1.6, "centre_eV": -12.58, "lower_mark_eV": -13.2, "upper_mark_eV": -4.6}, "As 4p": {"electrons_per_atom": 3.5, "centre_eV": -5.42, "lower_mark_eV": -7.7, "upper_mark_eV": -1.6}}, "states_at_the_fermi_level_per_eV_per_atom": 0.47, "mean_states_per_eV_per_atom_in_ranges_from_the_fermi_level": {"−1.5 to 0 eV": 0.69, "−0.3 to 0 eV": 0.43, "0 to 0.3 eV": 0.44, "0 to 1.5 eV": 0.38}, "shares_at_the_fermi_level_percent": {"Pt 5d": 58, "As 4p": 8, "Ca 3d": 7, "As 4s": 3, "the rest": 24}, "states_at_the_fermi_level_per_eV_per_atom_of_its_element": {"Ca 3d": 0.15, "Pt 5d": 0.41, "As 4s": 0.12, "As 4p": 0.35}}, "structure": {"cell": {"a": 9.648, "b": 5.572, "c": 6.233, "beta": 104.18}, "sites": [["Ca", "4i", 0.358, 0, 0.142], ["Pt", "4i", 0.117, 0, 0.6909], ["Pt", "8j", 0.1392, 0.2555, 0.3115], ["As", "2a", 0, 0, 0]], "relaxed_in": "r²SCAN", "starting_structure": "a calculated one from the Alexandria database"}, "ground_state": {"method": "r²SCAN", "program": "our DFT code", "energy_above_hull_meV_per_atom": 48, "magnetic_order": "none"}, "notes_on_the_results": {"notes": ["Within 1.5 eV of the Fermi level the density of states, per eV and atom and averaged over about 0.1 eV, is highest (1.20) at the lower end of that range. Within 1.5 eV of the Fermi level it is lowest (0.31) at +0.45 eV."]}, "run_times": {"this_property": ["Our DFT code, r²SCAN single point with density of states, 2 runs (9 atoms, 384 k-points, 2,156-point k-mesh for the density of states): 47 to 48 s each on 16 vCPUs (AMD EPYC).", "Of these, the runs added for the analysis of the shells (methods run: r²SCAN) used 13 vCPU-minutes.", "Of these, the runs added for the analysis of the Fermi level (methods run: r²SCAN) used 13 vCPU-minutes.", "A calculation may also rest on runs that weren't added for it."]}}